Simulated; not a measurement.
{"formula": "Ba2NiPtO6", "space_group": "Fm-3m", "property": "magnetic ground state among collinear orders", "method": {"name": "r²SCAN+U (U = 2.4 eV on Ni)", "program": "dft", "known_error": "On oxides and halides with a U in our tests, it told rightly whether a magnet has a net moment or is an antiferromagnet in 158 of 184, missed measured ordered moments by 0.3 μB on average, and gave an order to 10 of 11 that really have none. Its competing phases and elements may have used any of our builds. Put on one zero, their energies agreed within 0.13 meV per atom in nine of ten, but about one magnetic run in fifty ended in another state."}, "notes": ["The moments are spins alone, and a site's is that within a sphere whose radius is about 0.4 of its atom's shortest bond.", "The values with spin–orbit coupling rest on a further run, with no atom moved and the spins started along c. All the others leave it out.", "The magnetic orders were compared without spin–orbit coupling, which is strong on Pt, and can change which is lowest."], "caution": "Some of these results are doubtful; see the notes after them.", "structure": {"cell": {"a": 8.066}, "sites": [["Ba", "8c", 0.25, 0.25, 0.25], ["Ni", "4a", 0, 0, 0], ["Pt", "4b", 0.5, 0.5, 0.5], ["O", "24e", 0.2567, 0, 0]], "relaxed_in": "r²SCAN+U (U = 2.4 eV on Ni)", "starting_structure": "a calculated one from the Alexandria database"}, "values": {"magnetic_order": "ferromagnetic", "kind_of_order_is_decided_in_this_method": true, "net_moment_μB_per_formula_unit": 4.0, "magnetisation_T": 0.36, "site_moments_μB": {"Ni": 1.74, "Pt": 0.62, "O": 0.21}, "spin_polarisation_at_fermi_level_percent": -100, "whole_band_gap_of_the_insulating_spin_eV": 2.03, "with_spin_orbit": {"sizes_of_spin_moments_μB": {"Ni": 1.73, "Pt": 0.55, "O": 0.19}, "net_spin_moment_μB_per_formula_unit": 3.77}, "without_it_on_the_same_k_points": {"sizes_of_spin_moments_μB": {"Ni": 1.74, "Pt": 0.61, "O": 0.21}, "net_spin_moment_μB_per_formula_unit": 4.0}, "list_of_orders": [{"order": "parallel spins", "energy_meV_per_magnetic_atom": 0}, {"order": "spins opposed in 1/6 of the Ni–Pt pairs at 4.03 Å", "energy_meV_per_magnetic_atom": 9.7}, {"order": "spins opposed in 1/4 of the Ni–Pt pairs at 4.03 Å", "energy_meV_per_magnetic_atom": 11.3}, {"order": "spins opposed in half of the Ni–Pt pairs at 4.03 Å", "energy_meV_per_magnetic_atom": 25}]}, "ground_state": {"method": "r²SCAN+U", "program": "dft", "energy_above_hull_meV_per_atom": 64}, "notes_on_the_results": {"notes": ["By their coarse meshes of k-points, the list's energies can be several meV off.", "The polarisation is averaged over about 0.1 eV, and is negative since it favours the minority spin.", "The pairs that O bridges at over 140° are Ni–O–Pt at 4.03 Å (180°).", "This is the lowest state found from eight collinear starts. The list's distances and energies, per Ni or Pt atom, are from rougher runs with fewer k-points, on the structure relaxed from parallel spins. With the two compared states relaxed and with the full k-points, the best other state of short period (spins opposed in half of the pairs at 4.03 Å) lies 23 meV per Ni or Pt atom higher. An order that turns over less often, as with two layers up and two down, or unevenly, as with one spin in four, lies closer to parallel spins, at +10.4 meV per Ni or Pt atom with the full k-points, but isn't counted as the best other state. At least one more order whose period is longer than the shortest in its direction lies closer too, and isn't counted either. The list leaves out further states, from +51 up.", "The electrons with a U may settle in several states, and this is the lowest that a search found in this cell.", "It is a half-metal, with its gap in the majority spin.", "The crystal comes out as a metal with its U, which suits insulators: a U favours moments, and an order of charges or orbitals that would open a gap can be missed."]}}